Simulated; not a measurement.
{"formula": "Ba2Sr3Sb3", "space_group": "P6_3/mcm", "property": "a calculation that gave no result", "of": {"calculation": "magnetocrystalline anisotropy", "settings": {"functional": "r2SCAN", "self-consistent": false}}, "method": {"name": "magnetocrystalline anisotropy, for the crystal as relaxed in r²SCAN+rVV10", "program": "dft"}, "caution": "The crystal's structure or ground state is in some doubt; see the notes after the results.", "structure": {"cell": {"a": 9.742, "c": 7.618}, "sites": [["Ba", "4d", "1/3", "2/3", 0], ["Sr", "6g", 0.2542, 0, 0.25], ["Sb", "6g", 0.6155, 0, 0.25]], "relaxed_in": "r²SCAN+rVV10", "starting_structure": "a calculated one from the Alexandria database"}, "ground_state": {"method": "r²SCAN+rVV10", "program": "dft", "energy_above_hull_meV_per_atom": 20, "magnetic_order": "ferromagnetic", "kind_of_order_is_decided_in_this_method": false}, "notes_on_the_results": {"notes": ["The anisotropy is not settled, since the spins' response to spin–orbit coupling could not be solved.", "The remaining notes are on the crystal's structure and ground state.", "The magnetic order is undecided, since a rougher run with opposed spins, which are slight within the atomic spheres, ended near or below parallel spins and wasn't followed up. DFT often gives a metal weak moments that the real one lacks, so this one's may not be real."]}, "run_times": {"this_calculation": ["r²SCAN single point with force-theorem magnetic anisotropy, stopped by an error (16 atoms, 80 k-points, spin-polarised): 88 s on 16 vCPUs (AMD EPYC)."]}}